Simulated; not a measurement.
{"formula": "La4N2Se2S", "space_group": "C2/m", "property": "surface energy and band edges", "of": {"face": "(0 0 1)", "termination": "Se, with La at 1.53 Å beneath it as cut"}, "method": {"name": "r²SCAN on a slab, with HSE06 for the band edges that are marked so", "program": "dft", "known_error": "In our tests on ten faces, ionisation energies were on average 0.4 eV off in HSE06 and 0.8 in r²SCAN, and up to 1.1 and 1.7 too low (MgO), and seven faces' affinities 0.3 and 0.4 eV off on average, and up to 0.9 and 1.2; the surface energy is untested."}, "notes": ["The cut breaks 18.9 La–Se (3.42 Å) bonds per nm², besides 3.1 La–La (3.59 Å) contacts, for the two new faces together.", "The slab is bare and stoichiometric. A learned potential (PET-OMat) chose its cut and starting positions, from which r²SCAN relaxed it, with its middle held. A reconstruction may have been missed.", "The remaining notes are on the crystal's structure and ground state.", "The gap in r²SCAN is typically 20 to 30% too narrow, by our tests."], "structure": {"cell": {"a": 15.572, "b": 4.08, "c": 7.435, "beta": 109.98}, "sites": [["La", "4i", 0.2131, 0, 0.1705], ["La", "4i", 0.4632, 0, 0.2432], ["N", "4i", 0.3277, 0, 0.0183], ["Se", "4i", 0.1275, 0, 0.5377], ["S", "2a", 0, 0, 0]], "relaxed_in": "r²SCAN", "starting_structure": "a calculated one from the Alexandria database", "slab": {"atoms": 27, "thickness_A": 21.0, "surface_cell": {"a": 4.08, "b": 8.05, "gamma": 75.3}}}, "values": {"surface_energy_J_per_m2": 0.55, "ionisation_energy_eV": 5.31, "electron_affinity_eV": 4.13, "ionisation_energy_hse06_eV": 5.62, "electron_affinity_hse06_eV": 3.98, "gap_at_face_eV": 1.19, "tensile_surface_stress_averaged_over_directions_N_per_m": -1.5, "outer_atoms_move_out_from_slab_middle_A": {"Se": -0.3}}, "ground_state": {"method": "r²SCAN", "program": "dft", "energy_above_hull_meV_per_atom": 21, "magnetic_order": "none"}, "run_times": {"this_property": ["The learned potential PET-OMat, first guess at the structure, which DFT may not use (9 atoms): 15 s on 4 vCPUs (Intel Xeon).", "The learned potential PET-OMat, screening and relaxations of candidate slabs, 3 runs (at most 128 atoms): from 36 s (1 face) to 2.4 min (15 faces) on 16 vCPUs (Intel Xeon), summing to 3.6 min.", "r²SCAN relaxation in a fixed cell, 6 runs (cell with vacuum): from 15 s (18 atoms, 8 k-points, 6 steps) to 50 s (54 atoms, 4 k-points, 5 steps) on 16 vCPUs, summing to 3.5 min.", "r²SCAN single point, 6 runs: from 13 s (9 atoms, 72 k-points) to 49 s (54 atoms, 2 k-points, cell with vacuum) on 4 vCPUs (AMD EPYC), summing to 2.5 min.", "r²SCAN single point, 6 runs (cell with vacuum): from 14 s (27 atoms, 15 k-points) to 50 s (54 atoms, 9 k-points) on 16 vCPUs, summing to 3.1 min.", "r²SCAN single point with band energies, 3 runs (cell with vacuum): from 31 s (27 atoms, 15 k-points, bands at 35 k-points) to 1.7 min (72 atoms, 9 k-points, bands at 20 k-points) on 16 vCPUs (AMD EPYC), summing to 3.8 min.", "r²SCAN single point with band energies, 2 runs (9 atoms, bands at 1 k-point): 8 s (36 k-points) and 12 s (80 k-points) on 4 vCPUs (Intel Xeon).", "HSE06 single point with band energies (9 atoms, 80 k-points, bands at 1 k-point): 23 s on 16 vCPUs (Intel Xeon).", "HSE06 single point, 3 runs (cell with vacuum): from 23 s (18 atoms, 6 k-points) to 1.9 min (54 atoms, 4 k-points) on 16 vCPUs (AMD EPYC), summing to 3.7 min.", "Together these used 5.0 vCPU-hours.", "These runs were for 3 cuts of its faces together."]}}